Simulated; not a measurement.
{"material": "amorphous SiO₂/largely crystalline HfO₂ with an oxide layer of 75% Th and 25% Sr", "family": "dipole layers between amorphous silica and largely crystalline hafnia", "design": {"dopant": "Sr", "codopant": "Th", "share": 75}, "added_cations_1e14_per_cm2": {"Sr": 1.81, "Th": 5.44}, "method": "Learned potentials made this structure. NEP89 quenched the two films, and PET-MAD relaxed them, and then, with every mass set to 25 u, melted the middle of the stack at 5000 K, held it at 3200 K for 4.5 ps, cooled it to 1400 K in 9 ps and then to 100 K, and relaxed it. r²SCAN at 500 eV (PAW, Γ point, dipole correction) then relaxed it for up to 12 steps, towards 0.12 eV/Å. Atoms tagged 0 stayed where the potentials put them, and those tagged 2 moved as one body. The undoped stacks' and crystalline oxides' values were calculated beforehand in the DFT code, with the same PAW files. A threshold shift is the vacuum step of a blank, which is the same stack with a layer of HfO₂, less this stack's.", "check_against_measurements": "This method missed its check: for six elements, differences between mean shifts were 0.32 V off, where 0.25 was allowed and predicting no change gives 0.44. That supports a large change's direction, and not its size. The other quantities are unchecked. Measured with Sr alone, in other stacks: the most negative of five caps of unknown dose (Kirsch et al., Applied Physics Letters, 2008), whose shifts were 0.25 to 0.6 V in size (Sivasubramani et al., VLSI Symposium 2007). No measured shift was compared for Th.", "limits": "There is no silicon channel, gate metal or fixed charge, and the layer was put at the interface by hand. The potentials have no explicit long-range electrostatics. PET-MAD's energies favour large dipoles more than r²SCAN's do, so it probably exaggerates differences between layers. The slab's free faces can set its gap. The melt's height is fixed by an assumed volume for each oxide, which the added thickness mostly repeats.", "note": "This is one small glass. Its step scatters from glass to glass by 0.6 to 1.2 V, depending on the layer, so only the mean of many is a prediction. A state's shares are as the DFT code divides it among the atoms, and another division would give other shares.", "zero_of_the_shifts": "The blank only adds HfO₂ to HfO₂, which should shift nothing, yet its vacuum step lies 0.26 ± 0.05 V from that of the stack with no layer, for an unknown cause. So the zero of these shifts is unsure by about that much, and those from the blank were mostly more negative than the measured ones.", "threshold_shift_of_all_cells_V": {"mean": -0.555, "standard_error": 0.072, "cells": 128, "mean_from_the_stack_with_no_layer": -0.291}, "r2SCAN": {"vacuum_step_hafnia_less_silica_eV": 0.001, "slab_gap_eV": 3.93, "highest_filled_state_shares": {"O": 0.96, "Si": 0.0, "Hf": 0.04, "Th": 0.0, "Sr": 0.0}, "lowest_empty_state_shares": {"O": 0.64, "Si": 0.15, "Hf": 0.01, "Th": 0.17, "Sr": 0.04}, "threshold_shift_V": -1.677, "largest_force_left_eV_per_angstrom": 0.082, "dopants": {"Sr": {"effective_coordination_number": 4.44, "oxygen_bond_angstrom": 2.493, "share_of_its_oxygens_on_Si": 0.78, "share_of_its_oxygens_on_Hf": 0.33}, "Th": {"effective_coordination_number": 6.14, "oxygen_bond_angstrom": 2.362, "share_of_its_oxygens_on_Si": 0.5, "share_of_its_oxygens_on_Hf": 0.46}}, "Si_O_Si_bridges": 39, "oxygens_on_one_Si": 18, "O_O_bonds": 0}, "structure_from_the_learned_potentials": {"cell_angstrom": [10.5, 10.5, 30.0], "elements": "O O O O Si O O Si Si Si O O Si O O O O Si Si O O O O O Si Si O Si O O O O O Si Si Si O Si Si Si Si O O O O O O Si O O O O O O O O O O Si Si Si O O Si O O Si O O O Si O O O Hf O O Hf O O O Hf O O Hf O Hf Hf O O O O Hf Hf Hf O O O Hf Hf O O O O O O O Hf Hf Hf Hf O O Hf Hf O O O O Hf O O Hf Hf O Hf O Hf O O O Hf O O O O O O Hf O O O O O Th O O O Sr O Th O O O O O Th O Sr O Th O Th Th O O", "tags": "0100101111100111011011101001101010000000011100100110101000010000011011102121121212222122211211122112222222111111122211111211211212121212222212111111111111111111111111", "positions_angstrom": [[6.782, 2.084, 7.638], [5.499, 9.117, 14.1], [2.41, 1.189, 8.435], [6.141, 0.869, 5.398], [1.223, 2.097, 13.77], [6.708, 7.78, 6.666], [5.062, 9.571, 11.475], [10.316, 2.318, 11.014], [9.47, 6.362, 9.24], [4.912, 0.684, 11.233], [1.676, 5.432, 12.363], [4.824, 8.987, 5.519], [7.979, 6.825, 7.084], [4.262, 4.94, 12.951], [4.665, 5.749, 10.399], [1.189, 2.624, 10.244], [10.348, 5.186, 8.32], [2.687, 2.11, 9.754], [4.873, 8.544, 12.746], [9.706, 1.882, 8.04], [0.468, 7.251, 16.02], [7.749, 1.05, 14.777], [10.386, 7.073, 10.322], [5.014, 4.557, 7.835], [5.332, 5.599, 11.92], [10.426, 5.354, 6.704], [1.465, 5.712, 6.252], [6.896, 5.145, 16.264], [1.963, 9.073, 9.627], [2.702, 5.34, 8.53], [0.134, 1.968, 12.543], [10.083, 3.88, 6.148], [9.289, 0.73, 16.722], [9.359, 0.531, 8.875], [7.016, 2.098, 6.025], [4.957, 0.007, 6.126], [5.346, 5.989, 5.576], [6.513, 0.741, 8.495], [1.21, 9.049, 8.158], [5.143, 7.518, 6.186], [9.977, 2.309, 6.494], [0.604, 7.729, 13.246], [2.233, 9.462, 20.221], [9.002, 3.319, 11.136], [9.336, 6.486, 6.209], [7.905, 10.429, 8.513], [3.402, 1.087, 10.79], [2.366, 6.455, 7.403], [0.948, 1.643, 6.159], [9.014, 3.243, 17.308], [6.032, 1.03, 10.031], [7.331, 5.355, 7.274], [8.034, 9.071, 15.947], [8.602, 1.874, 5.685], [3.689, 3.387, 9.693], [1.222, 7.476, 7.948], [6.362, 3.542, 5.625], [3.753, 7.246, 7.049], [2.174, 0.802, 6.839], [8.267, 4.792, 11.461], [5.979, 4.816, 6.555], [10.334, 9.829, 8.434], [5.356, 10.391, 7.724], [4.13, 4.898, 9.151], [1.809, 9.721, 6.811], [2.485, 3.11, 13.384], [2.697, 4.738, 13.402], [3.577, 0.885, 6.018], [9.535, 0.968, 10.44], [8.322, 5.552, 10.058], [8.77, 10.404, 15.336], [8.545, 7.534, 8.404], [7.684, 5.577, 22.775], [5.896, 6.354, 15.933], [2.432, 6.696, 23.072], [7.659, 9.5, 18.948], [9.427, 1.544, 20.921], [9.434, 1.444, 23.073], [4.159, 6.937, 18.738], [7.682, 8.103, 22.583], [6.877, 4.959, 17.933], [4.182, 4.112, 24.172], [4.174, 2.856, 22.589], [5.932, 8.068, 24.535], [2.432, 1.447, 23.073], [10.226, 9.485, 19.823], [5.934, 6.694, 23.067], [4.181, 9.361, 24.17], [2.435, 5.262, 24.602], [0.325, 2.799, 14.926], [2.012, 0.734, 13.995], [0.679, 8.102, 22.586], [7.612, 8.038, 20.374], [7.77, 2.841, 20.48], [9.195, 5.178, 18.134], [5.935, 5.26, 24.596], [0.68, 2.853, 22.591], [8.856, 4.34, 19.852], [0.442, 2.528, 16.951], [5.933, 1.445, 23.072], [9.433, 2.817, 24.544], [2.43, 8.069, 24.541], [5.932, 0.009, 24.599], [2.433, 0.011, 24.6], [4.182, 0.33, 22.78], [7.682, 2.852, 22.588], [2.522, 6.941, 20.947], [0.773, 7.842, 20.49], [5.449, 5.409, 19.296], [4.184, 2.718, 20.414], [5.975, 0.247, 19.148], [2.445, 1.67, 20.977], [8.982, 5.396, 12.743], [0.682, 9.358, 24.171], [7.683, 9.357, 24.169], [9.433, 0.007, 24.6], [8.497, 5.543, 16.023], [4.379, 9.489, 18.447], [6.048, 6.74, 20.741], [2.84, 0.399, 17.694], [9.404, 7.139, 21.006], [7.683, 0.328, 22.782], [3.99, 8.352, 20.272], [7.491, 2.001, 16.747], [9.432, 8.066, 24.538], [0.72, 0.698, 20.4], [0.619, 6.967, 18.661], [7.684, 4.111, 24.168], [5.912, 1.488, 20.92], [9.432, 5.26, 24.598], [2.427, 2.051, 16.603], [0.683, 4.109, 24.175], [0.644, 4.516, 17.436], [5.932, 2.82, 24.54], [3.666, 10.239, 15.962], [0.683, 0.326, 22.78], [0.685, 5.575, 22.782], [2.431, 2.82, 24.545], [9.435, 6.694, 23.069], [4.174, 8.105, 22.586], [1.275, 9.676, 17.118], [4.182, 5.579, 22.781], [8.363, 7.051, 18.622], [10.043, 9.992, 14.49], [10.403, 5.897, 14.351], [5.613, 7.125, 12.345], [4.232, 1.479, 18.872], [0.974, 1.4, 18.61], [7.746, 1.368, 12.451], [6.14, 0.475, 16.983], [1.738, 7.573, 11.299], [3.284, 7.649, 16.066], [6.658, 4.639, 11.817], [3.78, 4.301, 19.192], [5.791, 9.259, 20.602], [5.4, 1.457, 12.538], [2.327, 6.142, 17.281], [3.261, 8.316, 12.899], [4.303, 1.746, 14.762], [5.976, 3.946, 20.538], [5.412, 8.662, 16.29], [7.257, 1.902, 18.779], [1.743, 9.117, 14.886], [9.636, 8.79, 17.667], [2.211, 5.249, 14.877], [6.537, 3.585, 15.794]]}, "structure_after_r2SCAN": {"cell_angstrom": [10.5, 10.5, 30.0], "elements": "O O O O Si O O Si Si Si O O Si O O O O Si Si O O O O O Si Si O Si O O O O O Si Si Si O Si Si Si Si O O O O O O Si O O O O O O O O O O Si Si Si O O Si O O Si O O O Si O O O Hf O O Hf O O O Hf O O Hf O Hf Hf O O O O Hf Hf Hf O O O Hf Hf O O O O O O O Hf Hf Hf Hf O O Hf Hf O O O O Hf O O Hf Hf O Hf O Hf O O O Hf O O O O O O Hf O O O O O Th O O O Sr O Th O O O O O Th O Sr O Th O Th Th O O", "tags": "0100101111100111011011101001101010000000011100100110101000010000011011102121121212222122211211122112222222111111122211111211211212121212222212111111111111111111111111", "positions_angstrom": [[6.782, 2.084, 7.638], [5.792, 9.159, 13.937], [2.41, 1.189, 8.435], [6.141, 0.869, 5.398], [1.494, 2.104, 13.656], [6.708, 7.78, 6.666], [5.212, 9.63, 11.369], [10.398, 2.301, 11.019], [9.515, 6.386, 9.25], [4.946, 0.737, 11.204], [1.875, 5.478, 12.259], [4.824, 8.987, 5.519], [7.979, 6.825, 7.084], [4.455, 5.03, 12.91], [4.74, 5.755, 10.354], [1.212, 2.666, 10.175], [10.348, 5.186, 8.32], [2.705, 2.117, 9.746], [5.097, 8.574, 12.624], [9.706, 1.882, 8.04], [0.824, 7.353, 15.927], [8.15, 1.191, 14.632], [10.458, 7.121, 10.285], [5.014, 4.557, 7.835], [5.498, 5.641, 11.843], [10.426, 5.354, 6.704], [1.465, 5.712, 6.252], [7.291, 5.28, 16.172], [2.039, 9.11, 9.565], [2.702, 5.34, 8.53], [0.356, 1.887, 12.486], [10.083, 3.88, 6.148], [9.659, 0.862, 16.609], [9.359, 0.531, 8.875], [7.016, 2.098, 6.025], [4.957, 0.007, 6.126], [5.346, 5.989, 5.576], [6.513, 0.741, 8.495], [1.21, 9.049, 8.158], [5.143, 7.518, 6.186], [9.977, 2.309, 6.494], [0.831, 7.8, 13.178], [2.654, 9.591, 19.998], [9.098, 3.296, 11.198], [9.336, 6.486, 6.209], [7.905, 10.429, 8.513], [3.421, 1.095, 10.78], [2.366, 6.455, 7.403], [0.948, 1.643, 6.159], [9.415, 3.401, 17.186], [6.041, 1.118, 9.994], [7.331, 5.355, 7.274], [8.381, 9.217, 15.802], [8.602, 1.874, 5.685], [3.709, 3.39, 9.68], [1.222, 7.476, 7.948], [6.362, 3.542, 5.625], [3.753, 7.246, 7.049], [2.174, 0.802, 6.839], [8.399, 4.79, 11.49], [5.979, 4.816, 6.555], [10.334, 9.829, 8.434], [5.356, 10.391, 7.724], [4.13, 4.898, 9.151], [1.809, 9.721, 6.811], [2.688, 3.169, 13.217], [2.891, 4.786, 13.306], [3.577, 0.885, 6.018], [9.58, 0.966, 10.433], [8.414, 5.542, 10.076], [9.152, 10.548, 15.218], [8.545, 7.534, 8.404], [8.108, 5.726, 22.617], [6.299, 6.49, 15.843], [2.857, 6.845, 22.913], [8.068, 9.646, 18.792], [9.839, 1.678, 20.767], [9.859, 1.593, 22.915], [4.598, 7.07, 18.569], [8.106, 8.252, 22.425], [7.295, 5.076, 17.828], [4.607, 4.261, 24.013], [4.598, 3.005, 22.43], [6.357, 8.218, 24.376], [2.856, 1.596, 22.915], [10.624, 9.586, 19.689], [6.359, 6.844, 22.908], [4.606, 9.51, 24.011], [2.86, 5.411, 24.443], [0.644, 2.82, 14.835], [2.37, 0.792, 13.88], [1.104, 8.251, 22.427], [8.024, 8.192, 20.231], [8.19, 2.978, 20.333], [9.651, 5.324, 18.059], [6.36, 5.41, 24.437], [1.105, 3.002, 22.432], [9.31, 4.474, 19.749], [0.821, 2.628, 16.848], [6.358, 1.594, 22.913], [9.858, 2.966, 24.385], [2.854, 8.218, 24.383], [6.357, 0.158, 24.44], [2.858, 0.16, 24.441], [4.606, 0.479, 22.621], [8.107, 3.002, 22.429], [2.946, 7.081, 20.778], [1.174, 7.95, 20.341], [5.87, 5.543, 19.172], [4.593, 2.851, 20.259], [6.392, 0.402, 18.996], [2.859, 1.795, 20.815], [9.151, 5.434, 12.727], [1.107, 9.507, 24.012], [8.108, 9.506, 24.01], [9.858, 0.156, 24.442], [8.888, 5.699, 15.936], [4.804, 9.61, 18.297], [6.448, 6.894, 20.6], [3.212, 0.479, 17.613], [9.817, 7.259, 20.858], [8.108, 0.477, 22.623], [4.421, 8.48, 20.116], [7.889, 2.156, 16.612], [9.856, 8.215, 24.379], [1.123, 0.808, 20.275], [0.946, 7.0, 18.548], [8.109, 4.26, 24.01], [6.326, 1.632, 20.761], [9.856, 5.409, 24.439], [2.8, 2.14, 16.505], [1.108, 4.258, 24.016], [1.068, 4.609, 17.329], [6.356, 2.969, 24.381], [4.022, 10.334, 15.865], [1.108, 0.475, 22.622], [1.109, 5.724, 22.623], [2.856, 2.969, 24.387], [9.859, 6.843, 22.91], [4.599, 8.254, 22.427], [1.65, 9.751, 17.0], [4.606, 5.728, 22.622], [8.723, 7.191, 18.498], [10.45, 10.095, 14.437], [10.631, 5.975, 14.321], [5.846, 7.177, 12.169], [4.629, 1.603, 18.729], [1.35, 1.483, 18.479], [7.78, 1.24, 12.346], [6.522, 0.645, 16.833], [1.86, 7.598, 11.251], [3.659, 7.726, 15.93], [6.786, 4.646, 11.795], [4.202, 4.435, 19.032], [6.204, 9.411, 20.451], [5.463, 1.507, 12.494], [2.724, 6.237, 17.191], [3.497, 8.311, 12.797], [4.579, 1.912, 14.748], [6.396, 4.084, 20.393], [5.774, 8.791, 16.176], [7.686, 2.035, 18.634], [2.116, 9.186, 14.792], [9.995, 8.914, 17.526], [2.465, 5.297, 14.789], [6.946, 3.747, 15.656]]}, "run_times": ["melt and quench of 2 cells with the learned potential PET-MAD, 64 runs (166 atoms): 2,112 to 5,669 s each on 4 vCPUs (AMD EPYC, Intel Xeon).", "r²SCAN relaxation, 128 runs (166 atoms): 172 to 1,540 s each on 16 vCPUs (AMD EPYC, Intel Xeon).", "HSE06 single point, 4 runs (166 atoms): 456 to 964 s each on 16 vCPUs (AMD EPYC, Intel Xeon)."]}